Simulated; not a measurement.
{"formula": "Rb3(SO4)F", "space_group": "I4/mcm", "property": "spin–orbit splittings at the band edges", "method": {"name": "r²SCAN with spin–orbit coupling", "program": "dft", "known_error": "In our tests on 11 semiconductors with no atom heavier than tellurium, r²SCAN's split-off energies were typically 5% under the measured ones (in Carrier and Wei, arXiv:cond-mat/0403409), while its gaps are usually too narrow, and its spin splittings have had only one test against measurement (Sakano et al., arXiv:1205.3005)."}, "notes": ["The bands, and so the gap, were made self-consistent with spin–orbit coupling, with no atom moved.", "The crystal has an inversion, which with time reversal keeps every level twofold, so no band's spins are split.", "Coordinates of k are in the reciprocal axes of the conventional cell.", "The remaining notes are on the crystal's structure and ground state.", "The gap in r²SCAN is typically 20 to 30% too narrow, by our tests."], "structure": {"cell": {"a": 7.583, "c": 11.324}, "sites": [["Rb", "4a", 0, 0, 0.25], ["Rb", "8h", 0.1898, 0.6898, 0], ["S", "4b", 0, 0.5, 0.25], ["O", "16l", 0.1129, 0.6129, 0.3262], ["F", "4c", 0, 0, 0]], "relaxed_in": "r²SCAN", "starting_structure": "a guess, made by putting other elements into another crystal's structure, and relaxing or resizing it with learned potentials"}, "values": {"r²SCAN_gap_without_the_coupling_eV": 6.02, "r²SCAN_gap_with_the_coupling_eV": 6.02, "valence_top_at": "zone-boundary point k = (0.5, 0.5, 0)", "conduction_bottom_at": "Γ", "valence_spin_splitting_meV": 0, "valence_spin_splitting_coefficient_α_eV_Å": 0, "conduction_spin_splitting_meV": 0, "conduction_spin_splitting_coefficient_α_eV_Å": 0}, "ground_state": {"method": "r²SCAN", "program": "dft", "energy_above_hull_meV_per_atom": 0, "magnetic_order": "none"}, "notes_on_the_results": {"notes": ["Without the coupling, neither edge is a threefold level that lies clear of the other bands, so no split-off energy is given."]}, "run_times": {"this_property": ["r²SCAN+SOC single point with band energies (18 atoms, 3×3×3 k-mesh, with a search for the band edges over many further k-points): 6 s on 16 vCPUs (AMD EPYC)."]}}